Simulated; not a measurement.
{"formula": "Mg2B2O5", "space_group": "P-1", "property": "point defect", "of": {"defect": "C on O's site", "site": ["O", "2i", 0.0632, 0.8618, 0.3001]}, "method": {"name": "r²SCAN supercell at one k-point, searched from several starting structures in PBEsol, relaxed in VASP, given its energies by single points in our DFT code, corrected for its size, and set against HSE06's band edges", "program": "VASP 6.6.1 for the supercells' structures, with our DFT code for their energies, our DFT code for the band edges and the permittivity, and pydefect 0.10.1 for the correction", "known_error": "Twenty-four acceptors' levels were 0.26 eV from measured ones on average, and mostly too deep; formation energies were 0.5 eV off for Schottky and Frenkel pairs, nearly all in halides, and a like calculation of neutral oxygen vacancies was 0.8 eV off. All those tests but the oxygen vacancies' had VASP's energies for the supercells, and not our DFT code's. The cells weren't relaxed again in our DFT code, which would usually change the energies only slightly. A capture's relaxation and emission peak are more sensitive to that."}, "notes": ["The remaining notes are on the crystal's structure and ground state.", "The gap in r²SCAN is typically 20 to 30% too narrow, by our tests."], "values": {"host_band_gap_eV": 7.17, "stable_charges": [4, 2, 1, 0, -1, -2], "further_charges_may_be_stable": true, "transition_levels": [{"charges": "+4/+2", "above_valence_band_eV": 1.24, "below_conduction_band_eV": 5.93}, {"charges": "+2/+1", "above_valence_band_eV": 1.97, "below_conduction_band_eV": 5.2}, {"charges": "+1/0", "above_valence_band_eV": 2.19, "below_conduction_band_eV": 4.98}, {"charges": "0/-1", "above_valence_band_eV": 3.17, "below_conduction_band_eV": 4.0}, {"charges": "-1/-2", "above_valence_band_eV": 5.5, "below_conduction_band_eV": 1.68}], "formation_energy_with_fermi_level_at_valence_band_top_eV": {"+4": -2.78, "+3": -1.0, "+2": -0.3, "+1": 1.68, "0": 3.87, "-1": 7.04, "-2": 12.54}, "formation_energy_with_fermi_level_in_mid_gap_eV": 3.45, "growth_for_these_energies": {"favours_the_defect": "most", "chemical_potentials_from_elements_at_0_K_eV": {"C": 0.0, "O": -4.39}, "in_equilibrium_with": ["elemental C", "solid Mg₃(BO₃)₂ from the Materials Project", "solid B₄C from the Materials Project"]}, "unpaired_electrons": {"+4": 0, "+2": 0, "+1": 1, "0": 0, "-1": 1, "-2": 0}}, "structure": {"cell": {"a": 3.111, "b": 6.162, "c": 9.202, "alpha": 104.43, "beta": 90.26, "gamma": 92.08}, "sites": [["Mg", "2i", 0.2313, 0.2098, 0.3543], ["Mg", "2i", 0.2657, 0.6271, 0.8973], ["B", "2i", 0.1644, 0.1205, 0.8308], ["B", "2i", 0.1995, 0.6817, 0.3569], ["O", "2i", 0.0632, 0.8618, 0.3001], ["O", "2i", 0.2357, 0.3042, 0.9466], ["O", "2i", 0.2416, 0.4775, 0.2583], ["O", "2i", 0.2708, 0.7249, 0.5053], ["O", "2i", 0.2771, 0.9069, 0.8197]], "relaxed_in": "r²SCAN", "starting_structure": "a measured one from the Crystallography Open Database"}, "ground_state": {"method": "r²SCAN", "program": "our DFT code", "energy_above_hull_meV_per_atom": 0, "magnetic_order": "none"}, "notes_on_the_results": {"notes": ["Charges from +4 to −2 were calculated, in a supercell of 108 atoms whose images lie 10.3 Å apart. There, at one mean-value k-point, away from Γ, VASP relaxed 23 defect structures with PBEsol, and then, with r²SCAN, the best at each charge that the defect held. A relaxation stops, often at its first step in the second functional, once it is predicted to gain under 4 meV more in the first or 8 meV in the second, and that gain is counted. One that runs out of steps may have up to 50 meV left. The size correction (after Kumagai and Oba) uses a static permittivity of 6.2 to 7.3 by axis. Of three sites it is on the one that is lowest at a charge of −2, by 2.39 and 2.55 eV in PBEsol. Its other charges were started only there, and on another site its levels may differ. Of the five sites that O has, only three were calculated.", "Aligned by the mean electrostatic potential, HSE06's valence-band top lies 0.91 eV below r²SCAN's, and its conduction-band bottom 0.25 eV above r²SCAN's, whose gap is 6.02 eV with the supercell's settings. Unless it is said below, a deep level stays put while those edges move, so its depth changes by that edge's shift.", "The formation energies and levels are from single points in our DFT code with r²SCAN, at the same k-point, on the structures that VASP relaxed: the perfect cell's and the defect's at charges of +4, +3, +2, +1, 0, −1 and −2. The elements' energies are our DFT code's too, as the chemical potentials are. The structures, the spins, the orbitals that decide which states count and the relaxation that follows a capture are VASP's. So are r²SCAN's own gap and band edges above, and the energy by which the perfect crystal traps a carrier, which therefore compares only roughly with the energies here.", "The level (+4/+2) takes more than one electron at once (negative U), and there the charge +3 lies 0.54 eV higher.", "At a charge of −2, it has 3 B at 1.51 to 1.65 Å and 1 Mg at 2.07 Å, where O had 2 B at 1.42 Å and 1 Mg at 2.12 Å, and lies 0.5 Å off the site. At a charge of −1, with one unpaired electron and 63% of the atoms' spin on one C, it has 3 B at 1.52 to 1.67 Å and 1 Mg at 2.26 Å, where O had 2 B at 1.42 Å and 1 Mg at 2.12 Å, and lies 0.6 Å off the site. At a charge of 0, it has 3 B at 1.53 to 1.69 Å, where O had 2 B at 1.42 Å and 1 Mg at 2.12 Å (of which 1 Mg is now 2.95 Å away), and lies 0.9 Å off the site. At a charge of +1, with one unpaired electron and 60% of the atoms' spin on one C, it has 1 O at 1.48 Å and 2 B at 1.58 to 1.64 Å, where O had 2 B at 1.42 Å and 1 Mg at 2.12 Å (of which 1 Mg is now 2.41 Å away), and lies 0.8 Å off the site. At a charge of +2, it has 1 O at 1.34 Å and 2 B at 1.60 Å, where O had 2 B at 1.42 Å and 1 Mg at 2.12 Å (of which 1 Mg is now 2.85 Å away), and lies 0.4 Å off the site, and one O atom has moved 1.1 Å towards the defect's site.", "O₂ is taken as no richer than at 1000 K and 1 bar, and all else is at 0 K. With the Fermi level less than 0.70 eV above the valence-band top, or less than 0.91 eV below the conduction-band bottom, its energy is below zero, so it would form until it had pushed the Fermi level back.", "The size correction reaches 4.3 eV, so the energy at a charge of +4 and +3 is less sure. By this method, the last hole at a charge of +4 is bound hardly more deeply, if at all, than one that traps itself in the perfect crystal, which gains 1.12 eV with its self-interaction avoided. So it may belong or pass to the host, and that charge may not be stable. The charge +1 is stable by only 0.11 eV, which is within this method's error, so it may not be stable at all. Its structure at a charge of +4 isn't described here, and may differ by bonds that are broken or made. No charge more positive than +4 was calculated, though it may reach one, so a level may be missing, and the formation energy too high. Only the nearest neighbours are listed, so longer bonds may be left out. HSE06 often makes so wide a gap too narrow, by a few tenths of an eV or, in the widest, by over 2 eV, so levels may lie further from one edge or both than is given, and one just inside the true gap may be missed. The edges' error also passes into the formation energies of charged states, and of those with a shallow or localised carrier.", "With two or more holes, this defect may have a lower structure than the search found, since the atoms around it can then bond or move in more ways than were tried. So the values that this is likeliest to change aren't given, and the others are for the structures that were found."]}, "run_times": {"this_property": ["Our DFT code, r²SCAN single point, 9 runs: from 12 s (18 atoms, 60 k-points) to 1.8 min (108 atoms, 1 k-point, spin-polarised, charged cell) on 4 vCPUs, summing to 9.1 min.", "Our DFT code, HSE06 single point with band energies (18 atoms, 30 k-points, bands at 1 k-point): 47 s on 16 vCPUs (AMD EPYC).", "Our DFT code, r²SCAN single point with band energies (18 atoms, 120 k-points, bands at 4 k-points): 9 s on 16 vCPUs (AMD EPYC).", "Our DFT code, r²SCAN DFPT Γ-point phonons, permittivity and Born charges with their ground state (18 atoms, 60 k-points, further k-points of its own for the field's response): 32 s on 16 vCPUs (AMD EPYC).", "pydefect, finite-size charge corrections, 29 runs: 2 to 6 s each on 4 vCPUs (AMD EPYC), summing to 91 s.", "Its runs, timed or not, include those on the perfect crystal, and any on an element, but not those behind its hull of competing phases."]}}